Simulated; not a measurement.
{"formula": "PdRhF6", "space_group": "R-3", "property": "orbital make-up of the electronic states", "method": {"name": "r²SCAN, with Löwdin's projections of the states", "program": "our DFT code", "known_error": "In our tests on 61 crystals, our DFT code and VASP agreed within 0.05 eV on a centre and 1 point on a share nine times in ten, but another choice of orbitals often changes a share by 10 to 60% of itself, and typically moves a centre by 0.1 eV, or by 0.3 for an early metal's d and 0.7 for a metal's p."}, "notes": ["Our DFT code projects the states on free atoms' orbitals, made orthogonal by Löwdin's method, and our own script averages over energy, so counts and shares are approximate.", "A shell's centre is the mean energy of the middle 80% of its filled states, over all its element's atoms, and its marks are the means around their 10% and 90% points. Its count includes its share of the bonds, so a formally empty shell has one too.", "What a shell has below the lowest energy that is counted, as in the 2s bands of N, O and F, is left out, so its count can be short.", "Energies are from the valence-band top, and states are counted down to −12 eV. A shell may have gaps between its marks, so its centre is a mean and needn't be a level. Weight in a distant band can pull a mark far out, and the centre too.", "The shares of the highest filled and the lowest empty state are means over any states that are degenerate with them. Those within 0.3 eV can differ, since a flatter band nearby can outweigh that state.", "The rest of the states lies in shells that aren't named, such as most elements' outer s, or in no orbital, as between the atoms. Most metals' empty p shells aren't projected on, so their neighbours' counts and shares take in part of that weight.", "The remaining notes are on the crystal's structure and ground state.", "r²SCAN can choose the wrong magnetic order, or give one to a crystal that really has none."], "caution": "The crystal's structure or ground state is in some doubt; see the notes after the results.", "structure": {"cell": {"a": 4.931, "c": 13.945}, "sites": [["Pd", "3a", 0, 0, 0], ["Rh", "3b", 0, 0, 0.5], ["F", "18f", 0.0118, 0.341, 0.2477]], "relaxed_in": "r²SCAN", "starting_structure": "a calculated one from the Open Quantum Materials Database"}, "values": {"filled_shells": {"Pd 4d": {"electrons_per_atom": 8.0, "centre_eV": -3.01, "lower_mark_eV": -6.6, "upper_mark_eV": -1.1}, "Rh 4d": {"electrons_per_atom": 6.9, "centre_eV": -2.57, "lower_mark_eV": -6.8, "upper_mark_eV": -0.4}, "F 2p": {"electrons_per_atom": 5.5, "centre_eV": -4.68, "lower_mark_eV": -6.8, "upper_mark_eV": -2.2}}, "shares_within_0.3_eV_of_the_valence_band_top_percent": {"Rh 4d": 42, "F 2p": 36, "Pd 4d": 20, "the rest": 2}, "shares_within_0.3_eV_of_the_conduction_band_bottom_percent": {"Pd 4d": 40, "F 2p": 35, "Rh 4d": 21, "the rest": 4}, "shares_of_the_highest_filled_state_percent": {"Rh 4d": 44, "F 2p": 35, "Pd 4d": 19, "the rest": 3}, "shares_of_the_lowest_empty_state_percent": {"Pd 4d": 48, "F 2p": 35, "Rh 4d": 12, "the rest": 5}}, "ground_state": {"method": "r²SCAN", "program": "our DFT code", "energy_above_hull_meV_per_atom": 14, "magnetic_order": "antiferromagnetic"}, "notes_on_the_results": {"notes": ["The remaining notes are on the crystal's structure and ground state.", "In its magnetic order, a distortion strains the crystal by up to 2.8% and shifts atoms by up to 0.05 Å, which is averaged out in the structure that is given.", "Without a U, the gap in r²SCAN of a compound with moments on an open d shell can be several times too narrow."]}, "run_times": {"this_property": ["Our DFT code, r²SCAN single point with density of states (16 atoms, 144 k-points, 880-point k-mesh for the density of states, spin-polarised): 2.1 min on 16 vCPUs (AMD EPYC)."]}}